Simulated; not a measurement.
{"formula": "Sr2Pt4Zn3In", "space_group": "P-4m2", "property": "relaxed structure and formation energy", "method": {"name": "r²SCAN", "program": "our DFT code", "known_error": "On alloys and other crystals with few anions or none in our tests, it missed measured formation enthalpies by 0.05 eV per atom and volumes by 1.5% on average. Its competing phases and elements may have used any of our builds. Put on one zero, their energies agreed within 0.13 meV per atom in nine of ten, but about one magnetic run in fifty ended in another state."}, "notes": ["A learned potential took the relaxation's first steps, and DFT finished it. No distortion of lower symmetry was looked for, except any that an order of spins or orbitals brings, so the crystal may be unstable against one.", "The values with spin–orbit coupling rest on a further run, with no atom moved. All the others leave it out. In our tests on six compounds, our DFT code and VASP differed by 0.01 eV per atom on average in the coupling's effect on the formation energy.", "The hull is built from a list of measured and predicted phases of these elements, in the same method. Most of those were relaxed by a learned potential and then loosely by DFT, which in a few left the potential's cell as it was.", "In our tests the cohesive energies of 22 transition metals missed by 0.4 eV per atom on average, and a compound carries its elements' errors in proportion.", "The states at the Fermi level are averaged over about 0.1 eV.", "A label such as Pt1 counts that element's sites, in the structure's order.", "The formation energy is relative to fcc Sr (ferromagnetic in r²SCAN, unlike the real metal; the moments lower that metal by about 8 meV per Sr atom), fcc Pt, hcp Zn and tetragonal In.", "Our list of phases has no other structure of this formula, so none was compared."], "values": {"formation_energy_eV_per_atom": -0.762, "energy_above_hull_meV_per_atom": 30, "cohesive_energy_eV_per_atom": 4.07, "band_gap_eV": 0.0, "states_at_fermi_level_per_eV_per_atom": 0.33, "unenhanced_sommerfeld_coefficient_mJ_per_K2_per_mol_of_atoms": 0.78, "density_g_per_cm3": 10.39, "volume_Å3_per_atom": 20.23, "magnetic_order": "none", "formation_energy_with_spin_orbit_eV_per_atom": -0.728, "band_gap_with_spin_orbit_eV": 0.0, "states_at_fermi_level_with_spin_orbit_per_eV_per_atom": 0.34, "dimensions_of_bonding": 3, "is_polar": false, "nearest_neighbours_Å": {"Pt–Zn": 2.52, "Pt–In": 2.66, "Sr–Zn": 3.28}, "neighbours": {"Sr": "6 Zn (4 at 3.28 and 2 at 3.60 Å), 8 Pt at 3.33 Å and 2 In at 3.60 Å", "Pt1 and Pt2": "4 Zn at 2.55 Å, 4 Pt at 3.06 Å and 4 Sr at 3.33 Å [distorted cuboctahedron]", "Pt3": "3 Zn (1 at 2.52 and 2 at 2.66 Å), 2 In at 2.66 Å and 4 Sr at 3.33 Å", "Zn1": "4 Pt at 2.66 Å, 4 In at 3.06 Å and 4 Sr at 3.60 Å [distorted cuboctahedron]", "Zn2": "5 Pt (1 at 2.52 and 4 at 2.55 Å) and 4 Sr at 3.28 Å", "In": "4 Pt at 2.66 Å, 4 Zn at 3.06 Å and 4 Sr at 3.60 Å [distorted cuboctahedron]"}, "lowest_mixture_of_other_formulas": [{"formula": "SrPt3Zn2", "space_group": "P6/mmm", "share_of_atoms": 0.45, "formation_energy_eV_per_atom": -0.828, "structure_is_from": "Alexandria"}, {"formula": "SrPt2Zn3", "space_group": "P6/mmm", "share_of_atoms": 0.3, "formation_energy_eV_per_atom": -0.689, "structure_is_by_analogy": true}, {"formula": "SrPtIn", "space_group": "Pnma", "share_of_atoms": 0.15, "formation_energy_eV_per_atom": -0.882, "structure_is_from": "the Materials Project"}, {"formula": "SrPtIn2", "space_group": "Cmcm", "share_of_atoms": 0.1, "formation_energy_eV_per_atom": -0.8, "structure_is_from": "the Materials Project"}], "energy_above_that_mixture_meV_per_atom": 30}, "structure": {"cell": {"a": 4.323, "c": 10.825}, "sites": [["Sr", "2g", 0, 0.5, 0.2343], ["Pt", "1a", 0, 0, 0], ["Pt", "1b", 0.5, 0.5, 0], ["Pt", "2g", 0, 0.5, 0.6432], ["Zn", "1c", 0.5, 0.5, 0.5], ["Zn", "2g", 0, 0.5, 0.8759], ["In", "1d", 0, 0, 0.5]], "relaxed_in": "r²SCAN", "before_relaxation": {"source": "a calculated one from the Alexandria database", "space_group": "P-4m2", "cell": {"a": 4.353, "c": 10.996}, "sites": [["Sr", "2g", 0, 0.5, 0.2345], ["Pt", "1a", 0, 0, 0], ["Pt", "1b", 0.5, 0.5, 0], ["Pt", "2g", 0, 0.5, 0.6441], ["Zn", "1c", 0.5, 0.5, 0.5], ["Zn", "2g", 0, 0.5, 0.8748], ["In", "1d", 0, 0, 0.5]]}}, "notes_on_the_results": {"notes": ["No lower state came from starting with parallel spins."]}, "run_times": {"relaxation_and_ground_state": ["The learned potential PET-MAD, first guess at the structure, which DFT may not use (10 atoms): 17 s on 4 vCPUs (AMD EPYC).", "Our DFT code, r²SCAN single point, 5 runs (10 atoms): from 15 s (64 k-points, spin-polarised) to 33 s (432 k-points) on 4 vCPUs (AMD EPYC), summing to 1.9 min.", "Our DFT code, r²SCAN relaxation (10 atoms, 196 k-points, 5 steps): 11 s on 16 vCPUs (AMD EPYC).", "Our DFT code, r²SCAN single point with band energies (10 atoms, 256 k-points, bands at 121 k-points): 12 s on 16 vCPUs (AMD EPYC).", "Our DFT code, r²SCAN single point with density of states (10 atoms, 147 k-points, 1,176-point k-mesh for the density of states): 16 s on 16 vCPUs (AMD EPYC).", "Our DFT code, r²SCAN+SOC single point with density of states (10 atoms, 147 k-points, 1,176-point k-mesh for the density of states): 45 s on 16 vCPUs (AMD EPYC).", "Together these used 31 vCPU-minutes."]}}